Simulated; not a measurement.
{"formula": "Ca4Sb2O", "space_group": "I4/mmm", "property": "point defect", "of": {"defect": "F on O's site"}, "method": {"name": "r²SCAN+rVV10 supercell at one k-point, searched from several starting structures in PBEsol, relaxed in VASP, given its energies by single points in our DFT code, corrected for its size, and set against HSE06's band edges", "program": "VASP 6.6.1 for the supercells' structures, with our DFT code for their energies, our DFT code for the band edges and the permittivity, and pydefect 0.10.1 for the correction", "known_error": "Twenty donors' levels were 0.15 eV from measured ones on average, but the seven deeper than 0.1 eV were 0.4 off and the worst 1.4; formation energies were 0.5 eV off for Schottky and Frenkel pairs, nearly all in halides, and a like calculation of neutral oxygen vacancies was 0.8 eV off. All those tests but the oxygen vacancies' had VASP's energies for the supercells, and not our DFT code's. The cells weren't relaxed again in our DFT code, which would usually change the energies only slightly."}, "notes": ["Charges from +1 to −1 were calculated, in a supercell of 49 atoms whose images lie 10.4 Å apart. There, at one mean-value k-point, away from Γ, VASP relaxed ten defect structures with PBEsol, and then, with r²SCAN+rVV10, the best at each charge that the defect held. A relaxation stops, often at its first step in the second functional, once it is predicted to gain under 4 meV more in the first or 8 meV in the second, and that gain is counted. One that runs out of steps may have up to 50 meV left. The size correction (after Kumagai and Oba) uses a static permittivity of 17 to 33 by axis.", "Only the nearest neighbours are listed, so longer bonds may be left out.", "The remaining notes are on the crystal's structure and ground state.", "The gap in r²SCAN+rVV10 is typically 20 to 30% too narrow, by our tests.", "With spin–orbit coupling a gap in r²SCAN+rVV10 is usually too narrow, so it needn't be nearer the real one than the gap without."], "caution": "Some of these results are doubtful; see the notes after them.", "structure": {"cell": {"a": 4.668, "c": 16.212}, "sites": [["Ca", "4c", 0, 0.5, 0], ["Ca", "4e", 0, 0, 0.1651], ["Sb", "4e", 0, 0, 0.3607], ["O", "2a", 0, 0, 0]], "relaxed_in": "r²SCAN+rVV10", "starting_structure": "a measured one from the Crystallography Open Database"}, "values": {"host_band_gap_eV": 1.54, "stable_charges": [1, 0], "further_charges_may_be_stable": true, "transition_levels": [{"charges": "+1/0", "above_valence_band_eV": 1.53, "below_conduction_band_eV": 0.01, "kind": "shallow donor"}], "formation_energy_with_fermi_level_at_valence_band_top_eV": {"+1": -1.15, "0": 0.39}, "formation_energy_with_fermi_level_in_mid_gap_eV": -0.38, "growth_for_these_energies": {"favours_the_defect": "most", "chemical_potentials_from_elements_at_0_K_eV": {"F": -6.42, "O": -6.77}, "in_equilibrium_with": ["solid Ca₅Sb₃ from the Materials Project", "solid CaF₂ from the Materials Project", "solid Ca₂Sb from the Materials Project"]}}, "ground_state": {"method": "r²SCAN+rVV10", "program": "our DFT code", "energy_above_hull_meV_per_atom": 0, "magnetic_order": "none"}, "notes_on_the_results": {"notes": ["Aligned by the mean electrostatic potential, HSE06's valence-band top lies 0.18 eV below r²SCAN+rVV10's, and its conduction-band bottom 0.15 eV above r²SCAN+rVV10's, whose gap is 1.21 eV with the supercell's settings. These values leave out spin–orbit coupling, which narrows the ground state's gap by 0.18 eV. Unless it is said below, a deep level stays put while those edges move, so its depth changes by that edge's shift.", "The formation energies and levels are from single points in our DFT code with r²SCAN+rVV10, at the same k-point, on the structures that VASP relaxed: the perfect cell's and the defect's at a charge of +1. The elements' energies are our DFT code's too, as the chemical potentials are. The structures, the spins, the orbitals that decide which states count and the band masses are VASP's. So are r²SCAN's own gap and band edges above.", "The level (+1/0) is shallow: no deeper state of its electron was found by a search that began in PBEsol, and a hydrogen-like model with a calculated band mass of 0.26 free-electron masses binds it by under 0.01 eV.", "At a charge of +1, it has 6 Ca at 2.41 to 2.87 Å, where O had 6 Ca at 2.33 to 2.68 Å.", "At a charge of −1 the extra electrons spread widely from each of the search's usual starting structures that settled in PBEsol, whose conduction band lies too low. So four distorted starting structures were relaxed again at a k-point where that band lies 0.37 eV higher. None gave a settled structure with those electrons localised in the gap. A DX centre isn't ruled out.", "F₂ and O₂ are taken as no richer than at 1000 K and 1 bar, and all else is at 0 K. With the Fermi level less than 1.15 eV above the valence-band top its energy is below zero, so it would form until it had pushed the Fermi level back."]}, "run_times": {"this_property": ["Our DFT code, r²SCAN single point, 2 runs (7 atoms): 6 s (75 k-points) and 7 s (243 k-points) on 4 vCPUs (Intel Xeon Platinum 8488C).", "Our DFT code, r²SCAN single point with band energies, 5 runs (7 atoms, 75 k-points): from 4 s (bands at 5 k-points) to 8 s (bands at 55 k-points) on 4 vCPUs, summing to 29 s.", "Our DFT code, HSE06 single point with band energies (7 atoms, 147 k-points, bands at 2 k-points): 58 s on 16 vCPUs (AMD EPYC).", "Our DFT code, r²SCAN single point with band energies (7 atoms, 147 k-points, bands at 4 k-points): 7 s on 4 vCPUs (AMD EPYC).", "Our DFT code, r²SCAN DFPT Γ-point phonons, permittivity and Born charges with their ground state (7 atoms, 100 k-points, 600-point k-mesh for the density and further k-points of its own for the field's response): 37 s on 16 vCPUs (AMD EPYC).", "pydefect, finite-size charge corrections, 9 runs: 2 to 3 s each on 4 vCPUs (AMD EPYC), summing to 21 s.", "Our DFT code, r²SCAN+rVV10 single point, 2 runs (49 atoms, 1 k-point): 46 s (charged cell) and 55 s on 4 vCPUs (Intel Xeon).", "Our DFT code, r²SCAN+rVV10 single point with band energies (7 atoms, 147 k-points, bands at 4 k-points): 13 s on 4 vCPUs (Intel Xeon).", "Its runs, timed or not, include those on the perfect crystal, and any on an element, but not those behind its hull of competing phases."]}}